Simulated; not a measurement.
{"formula": "K2NiPd2O6", "space_group": "C2/m", "property": "relaxed structure and formation energy", "method": {"name": "r²SCAN+U (U = 2.4 eV on Ni)", "program": "dft", "known_error": "On oxides and halides with a U in our tests, it missed measured formation enthalpies by 0.03 eV per atom and volumes by 1% on average. Its competing phases and elements may have used any of our builds. Put on one zero, their energies agreed within 0.13 meV per atom in nine of ten, but about one magnetic run in fifty ended in another state."}, "notes": ["A learned potential took the relaxation's first steps, and DFT finished it. No distortion of lower symmetry was looked for, except any that an order of spins or orbitals brings, so the crystal may be unstable against one.", "The hull is built from a list of measured and predicted phases of these elements, in the same method. Most of those were relaxed by a learned potential and then loosely by DFT, which in a few left the potential's cell as it was.", "The energies of the metals with a U, and of O₂, F₂ and Cl₂, each have a shift that is fitted to measured formation enthalpies.", "A label such as O1 counts that element's sites, in the structure's order.", "The formation energy is relative to bcc K, Ni's fitted energy, fcc Pd (ferromagnetic in r²SCAN, unlike the real metal; the moments lower that metal by about 10 meV per Pd atom) and O₂'s fitted energy.", "Our list of phases has no other structure of this formula, so none was compared.", "Its gap is called direct or indirect in the zone of the magnetic cell, which is twice as large as the crystal's primitive cell and folds its bands.", "In our tests on oxides of divalent Mn or Ni, the gap in r²SCAN with a U was mostly too narrow, by up to 1.8 eV.", "r²SCAN+U can choose the wrong magnetic order, or give one to a crystal that really has none."], "structure": {"cell": {"a": 5.293, "b": 9.204, "c": 6.286, "beta": 105.52}, "sites": [["K", "4g", 0, 0.1638, 0], ["Ni", "2c", 0, 0, 0.5], ["Pd", "4h", 0, 0.334, 0.5], ["O", "4i", 0.2874, 0, 0.3305], ["O", "8j", 0.2238, 0.1711, 0.6684]], "relaxed_in": "r²SCAN+U (U = 2.4 eV on Ni)", "before_relaxation": {"source": "a guess, made by putting other elements into another crystal's structure, and relaxing or resizing it with learned potentials", "space_group": "C2/m", "cell": {"a": 5.291, "b": 9.211, "c": 6.288, "beta": 105.65}, "sites": [["K", "4g", 0, 0.1642, 0], ["Ni", "2c", 0, 0, 0.5], ["Pd", "4h", 0, 0.3341, 0.5], ["O", "4i", 0.284, 0, 0.332], ["O", "8j", 0.2224, 0.1698, 0.6672]]}}, "values": {"formation_energy_eV_per_atom": -1.152, "energy_above_hull_meV_per_atom": 0, "band_gap_eV": 1.64, "gap_is_direct": false, "least_direct_gap_eV": 1.65, "density_g_per_cm3": 5.02, "volume_Å3_per_atom": 13.41, "magnetic_order": "antiferromagnetic", "kind_of_order_is_decided_in_this_method": true, "net_moment_μB_per_formula_unit": 0.0, "dimensions_of_bonding": 3, "is_polar": false, "nearest_neighbours_Å": {"Pd–O": 2.02, "Ni–O": 2.08, "K–O": 2.66}, "neighbours": {"K": "6 O (2 at 2.66, 2 at 2.68 and 2 at 2.69 Å)", "Ni": "6 O at 2.08 Å [NiO₆ octahedron, angles 82 to 98°]", "Pd": "6 O at 2.02 Å [PdO₆ octahedron, angles 82 to 97°]", "O1": "2 Pd at 2.02 Å, 1 Ni at 2.08 Å and 2 K at 2.69 Å", "O2": "2 Pd at 2.02 Å, 1 Ni at 2.08 Å and 2 K at 2.66 and 2.68 Å"}, "shortest_distances_of_other_pairs_Å": {"K–K": 3.01, "Ni–Pd": 3.06, "Pd–Pd": 3.06, "K–Ni": 3.49, "K–Pd": 3.51}, "lowest_mixture_of_other_formulas": [{"formula": "K2Pd3O7", "space_group": "Pnma", "share_of_atoms": 0.545, "formation_energy_eV_per_atom": -0.974, "structure_is_by_analogy": true}, {"formula": "K2PdO3", "space_group": "P6_3/mcm", "share_of_atoms": 0.273, "formation_energy_eV_per_atom": -1.21, "structure_is_from": "Alexandria"}, {"formula": "NiO", "space_group": "Fm-3m", "share_of_atoms": 0.182, "formation_energy_eV_per_atom": -1.234, "structure_is_from": "the Materials Project"}], "energy_above_that_mixture_meV_per_atom": -66}, "notes_on_the_results": {"notes": ["The lowest orders that were compared lie within 1 meV per magnetic atom of each other, so in this method the crystal would order only below about 10 K, if at all, unless other pairs of spins couple more strongly.", "Through its 6 O, Ni shares edges with 6 Pd. Through its 6 O, Pd shares edges with 3 Ni and 3 Pd. That count leaves out K.", "The relaxed crystal is itself among the listed phases, one built by analogy with a form of Na₂NiPd₂O₆.", "Occupations of the d shells' natural orbitals, out of 1 for each spin, with U = 2.4 eV on Ni: Ni, majority 1.00 × 4, 0.99 and minority 0.99 × 3, 0.16, 0.15."]}, "run_times": {"relaxation_and_ground_state": ["The learned potential PET-OMat, first guess at the structure, which DFT may not use (11 atoms): 9 s on 4 vCPUs (AMD EPYC).", "r²SCAN+U single point, 9 runs: from 7 s (11 atoms, 45 k-points, spin-polarised, light settings) to 24 s (22 atoms, 32 k-points, spin-polarised, light settings) on 4 vCPUs, summing to 1.8 min.", "r²SCAN+U single point, 4 runs (spin-polarised): from 6 s (22 atoms, 32 k-points, light settings) to 13 s (22 atoms, 120 k-points) on 16 vCPUs (AMD EPYC), summing to 33 s.", "r²SCAN+U relaxation (11 atoms, 80 k-points, spin-polarised, 5 steps): 17 s on 16 vCPUs (Intel Xeon).", "r²SCAN+U single point with band energies, 3 runs (22 atoms, 120 k-points, spin-polarised): from 31 s (bands at 67 k-points) to 61 s (bands at 102 k-points) on 16 vCPUs, summing to 2.0 min.", "Together these used 54 vCPU-minutes."]}}